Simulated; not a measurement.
{"formula": "SrLa3Ni2O8", "space_group": "Amm2", "property": "dielectric response", "method": {"name": "r²SCAN+U (U = 2.4 eV on Ni) finite displacements for the vibrations and the Born charges, by forces and Berry phases, and PBEsol+U (U = 6.2 eV on Ni) perturbation theory for the electronic permittivity, at 0 K, in its magnetic order", "program": "dft", "known_error": "In our tests on magnetic insulators, nearly all with a U, PBEsol's electronic permittivity on its own structures was typically 17% above the measured one (17 crystals, whose mean errors ran from 5 to 40%), and in CrN, where it stood in as it does here, both permittivities were about 35% above those of one measured film."}, "notes": ["The indices and the reflectance, at normal incidence, hold well below the gap and above the vibrations, and the polarisability is by Clausius and Mossotti's relation. A single permittivity is a mean over directions, and the single index and the reflectance follow from the mean electronic permittivity. The principal indices are listed lowest first, and the birefringence is their spread.", "Tensors have x along a and y in the plane of a and b, and a Born tensor is that of the atom at its site's listed position, with a row for each direction of the field. An element's sites are numbered in the structure's order.", "The listed frequencies are harmonic, at Γ and transverse, with each degenerate set given once, and a negative one is imaginary. Stability away from Γ wasn't calculated.", "The remaining notes are on the crystal's structure and ground state.", "In our tests on oxides of divalent Mn or Ni, the gap in r²SCAN with a U was mostly too narrow, by up to 1.8 eV.", "r²SCAN+U can choose the wrong magnetic order, or give one to a crystal that really has none."], "caution": "Some of these results are doubtful; see the notes after them.", "values": {"static_permittivity": null, "electronic_permittivity": 10.2, "ionic_permittivity": null, "refractive_index": 3.19, "principal_refractive_indices": [2.459, 3.362, 3.621], "birefringence": 1.162, "reflectance_below_the_gap": 0.273, "electronic_polarisability_Å3_per_formula_unit": 33.3, "static_permittivity_tensor": null, "electronic_permittivity_tensor": [[11.3, 0, 0], [0, 13.1, 0], [0, 0, 6.05]], "born_charges_e": [{"site": "Sr", "mean": 2.5, "tensor": [[2.68, 0, 0], [0, 2.07, 0], [0, 0, 2.76]]}, {"site": "La1", "mean": 4.14, "tensor": [[4.56, 0, 0], [0, 3.41, 0], [0, 0, 4.46]]}, {"site": "La2", "mean": 4.25, "tensor": [[3.33, 0, 0], [0, 4.5, 0], [0, 0, 4.93]]}, {"site": "La3", "mean": 4.12, "tensor": [[3.33, 0, 0], [0, 4.46, 0], [0, 0, 4.56]]}, {"site": "Ni1", "mean": 2.11, "tensor": [[2.17, 0, 0], [0, 2.15, 0], [0, 0, 2.0]]}, {"site": "Ni2", "mean": 2.42, "tensor": [[2.21, 0, 0], [0, 2.8, 0], [0, 0, 2.24]]}, {"site": "O1", "mean": -2.71, "tensor": [[-2.63, 0, 0], [0, -2.04, 0], [0, 0, -3.45]]}, {"site": "O2", "mean": -2.71, "tensor": [[-2.8, 0, 0], [0, -2.85, 0], [0, 0, -2.49]]}, {"site": "O3", "mean": -2.65, "tensor": [[-2.23, 0, 0], [0, -2.22, 0], [0, 0, -3.49]]}, {"site": "O4", "mean": -2.5, "tensor": [[-1.68, 0, 0], [0, -2.29, 0], [0, 0, -3.53]]}, {"site": "O5", "mean": -2.24, "tensor": [[-2.23, 0.49, 0.3], [0.5, -2.5, -0.04], [0.05, 0.23, -2.0]]}], "infrared_active_frequencies_cm-1": [-24, 85, 90, 91, 115, 118, 132, 147, 149, 156, 159, 173, 195, 205, 219, 224, 228, 236, 236, 247, 253, 288, 311, 334, 341, 345, 369, 386, 397, 397, 435, 477, 486, 575, 672, 675], "permittivity_that_each_adds": null, "other_optical_frequencies_cm-1": [151, 273, 569], "highest_polar_longitudinal_frequency_cm-1": 692}, "structure": {"cell": {"a": 5.407, "b": 5.395, "c": 12.693}, "sites": [["Sr", "2a", 0, 0, 0], ["La", "2a", 0, 0, 0.2788], ["La", "2b", 0.5, 0, 0.5038], ["La", "2b", 0.5, 0, 0.7817], ["Ni", "2a", 0, 0, 0.6381], ["Ni", "2b", 0.5, 0, 0.1363], ["O", "2a", 0, 0, 0.4677], ["O", "2a", 0, 0, 0.8055], ["O", "2b", 0.5, 0, 0.3199], ["O", "2b", 0.5, 0, 0.9667], ["O", "8f", 0.2581, 0.2473, 0.1441]], "relaxed_in": "r²SCAN+U (U = 2.4 eV on Ni)", "starting_structure": "a calculated one from the Alexandria database"}, "ground_state": {"method": "r²SCAN+U", "program": "dft", "energy_above_hull_meV_per_atom": 0, "magnetic_order": "ferromagnetic", "kind_of_order_is_decided_in_this_method": false}, "notes_on_the_results": {"notes": ["Perturbation theory here doesn't take r²SCAN with spin, so the electronic permittivity is PBEsol+U's, on the same structure. HSE06 gave no electronic permittivity. The response to a field didn't converge with the k-points of our usual mesh, and no finer one was run. So PBEsol stood in for HSE06, with a U of 6.2 eV on Ni. In our tests PBEsol+U's value was 8 to 34% above HSE06's in seven magnets, and 81% in one with a narrow gap, so it doesn't compare well with another crystal's in HSE06.", "The static permittivity is too unsure to count as a result. A polar vibration, at 24i cm⁻¹, is too near zero to tell whether the crystal would distort, since for such a vibration a real frequency under 27 cm⁻¹ can't be told from an imaginary one. From the electrons and the real vibrations alone, the static permittivity would be 37.6 along a, 44.7 along b and 23.4 along c, with a mean of 35.3. That leaves out a polar vibration that came out imaginary or at zero, so a real crystal's value may be far higher for a field along that vibration's dipole.", "The lowest optical vibration's kinetic energy is 66% O and 33% La, and the highest one's 83% O and 17% Ni.", "By site, the lowest vibration's kinetic energy is 19% O1, 18% O3, 16% O5, 16% La3, 12% La2 and 10% O2.", "With so narrow a gap the electronic permittivity can be far off.", "For comparison, the crystal was relaxed again and calculated wholly in PBEsol, with a U of 6.2 eV on Ni. Its volume there is 1.6% smaller. Its gap on the k-mesh is then 0.44 eV. That gives a mean electronic permittivity of 11.43 and no firm static one, with the lowest vibration at 63i cm⁻¹. That relaxation, and any run in PBEsol with phonons or Berry phases, count in this record's times, but not in its values.", "A separate calculation in HSE06, on the structure that is given, and free to go on to a finer k-mesh, gave a mean electronic permittivity of 5.97. HSE06 was usually the nearer to measurement in our tests on magnets, so this record's electronic permittivity and indices may be too high by more than its known error says. But with so narrow a gap HSE06's can be far off too.", "The remaining notes are on the crystal's structure and ground state.", "The magnetic order is undecided, since the lowest states are too close to rank with confidence."]}, "run_times": {"this_property": ["r²SCAN+U finite-difference Γ-point phonons with their ground state, 2 runs (14 atoms, spin-polarised): 14 min (200 k-points) and 64 min (864 k-points) on 16 vCPUs (Intel Xeon).", "r²SCAN+U single point with Berry-phase polarisation, 37 runs (14 atoms, 7×7×7 k-mesh, spin-polarised): 13 s to 1.9 min each on 16 vCPUs, summing to 22 min.", "HSE06 single point (14 atoms, 48 k-points, spin-polarised): 5.9 min on 16 vCPUs (Intel Xeon).", "HSE06 DFPT permittivity and Born charges with their ground state (14 atoms, 48 k-points, spin-polarised): 58 min on 32 vCPUs (Intel Xeon).", "PBEsol+U single point, 9 runs (14 atoms, spin-polarised): from 9 s (36 k-points, light settings) to 58 s (200 k-points) on 4 vCPUs, summing to 3.4 min.", "PBEsol+U search for the lowest filling of the orbitals, 3 runs (14 atoms, 3×3×3 k-mesh, spin-polarised, light settings): 9 to 42 s each on 4 vCPUs, summing to 67 s.", "PBEsol+U single point with band energies, 4 runs (14 atoms, 200 k-points, spin-polarised): from 14 s (bands at 49 k-points) to 24 s (bands at 134 k-points) on 16 vCPUs (AMD EPYC), summing to 74 s.", "PBEsol+U single point with band energies (14 atoms, 200 k-points, bands at 15 k-points, spin-polarised): 57 s on 4 vCPUs (Intel Xeon).", "PBEsol+U DFPT permittivity and Born charges with their ground state (14 atoms, 200 k-points, 720-point k-mesh for the density and further k-points of its own for the field's response, spin-polarised): 5.1 min on 32 vCPUs (Intel Xeon).", "PBEsol+U relaxation (14 atoms, 120 k-points, spin-polarised, 6 steps): 19 s on 16 vCPUs (AMD EPYC).", "PBEsol+U DFPT Γ-point phonons, permittivity and Born charges with their ground state (14 atoms, 200 k-points, 720-point k-mesh for the density and further k-points of its own for the field's response, spin-polarised): 6.7 min on 32 vCPUs (Intel Xeon).", "Together these used 66 vCPU-hours."]}}